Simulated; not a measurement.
{"formula": "Y6PtO12", "space_group": "R-3", "property": "band gap", "method": {"name": "HSE06, without phonons or spin–orbit coupling", "program": "dft", "known_error": "In our one test on a magnet of a 4d or 5d metal HSE06's gap was about 2 eV wider than the measured one, and in 44 magnetic insulators of 3d metals it missed by 0.7 eV on average."}, "notes": ["HSE06 with spin–orbit coupling isn't set up here for magnets.", "Spin–orbit coupling, which is left out, may change this gap.", "Coordinates of k are in the reciprocal axes of the conventional cell.", "The remaining notes are on the crystal's structure and ground state.", "The ground state's two gaps alone don't show whether spin–orbit coupling has inverted the bands.", "Without a U, r²SCAN can turn an insulating oxide or halide with moments into a metal.", "The magnetic orders were compared without spin–orbit coupling, which is strong on Pt, and can change which is lowest.", "r²SCAN can give a metal moments that are too large, or that the real one lacks, and can choose the wrong order."], "caution": "Some of these results are doubtful; see the notes after them.", "structure": {"cell": {"a": 9.763, "c": 9.33}, "sites": [["Y", "18f", 0.0432, 0.2549, 0.6449], ["Pt", "3a", 0, 0, 0], ["O", "18f", 0.033, 0.2241, 0.4012], ["O", "18f", 0.0429, 0.1896, 0.8896]], "relaxed_in": "r²SCAN", "starting_structure": "a calculated one from the Alexandria database"}, "values": {"band_gap_eV": 0.79, "gap_type": "direct", "valence_top_at": "zone-boundary point k = (0.5, 0, 0.5)", "conduction_bottom_at": "zone-boundary point k = (0.5, 0, 0.5)", "least_direct_gap_eV": 0.79, "band_gap_with_spin_orbit_eV": null, "sizes_of_the_largest_moments_within_atomic_spheres_μB": {"Pt": 0.7, "O": 0.21}}, "ground_state": {"method": "r²SCAN", "program": "dft", "energy_above_hull_meV_per_atom": 49, "band_gap_eV": 0.0, "band_gap_with_spin_orbit_eV": 0.09, "magnetic_order": "ferromagnetic", "kind_of_order_is_decided_in_this_method": false}, "notes_on_the_results": {"notes": ["Both edges belong to the minority spin.", "HSE06 can hold up moments and open a false gap in a compound of a 4d or 5d metal that is really a metal, as many ruthenates and molybdates are.", "The structure was relaxed as a metal's, since r²SCAN leaves it no gap.", "The remaining notes are on the crystal's structure and ground state.", "The magnetic order is undecided, since the lowest states are too close to rank with confidence.", "A distortion to a lower symmetry strains the crystal by up to 0.4% and shifts atoms by up to 0.03 Å, which is averaged out in the structure that is given.", "By the formula's charges, its Pt has four 5d electrons, and in an octahedron spin–orbit coupling usually leaves such an ion with no moment (J = 0). So the real crystal may well have no moments on Pt, and no order of them. In our tests K₂OsBr₆ and Ba₂YIrO₆ kept their moments even with the coupling, though both are really non-magnetic (Warzanowski et al., doi:10.1103/PhysRevB.108.125120, 2023; and Hammerath et al., arXiv:1707.06027, 2017).", "Spin–orbit coupling takes the ground state's largest spin moment from 0.61 to 0.38 μB."]}, "run_times": {"this_property": ["HSE06 single point with band energies, 2 runs (19 atoms, 75 k-points, spin-polarised): 86 s (bands at 7 k-points) and 91 s (bands at 17 k-points) on 32 vCPUs (AMD EPYC).", "PBEsol+U single point, 6 runs (19 atoms, 18 k-points, spin-polarised): 8 to 15 s each on 4 vCPUs (AMD EPYC), summing to 71 s.", "PBEsol+U search for the lowest filling of the orbitals (19 atoms, 18 k-points, spin-polarised, light settings): 48 s on 4 vCPUs (AMD EPYC).", "HSE06 single point with band energies (19 atoms, 75 k-points, bands at 17 k-points, spin-polarised): 12 min on 32 vCPUs (AMD EPYC).", "Together these used 8.1 vCPU-hours."]}}